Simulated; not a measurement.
{"formula": "Ba3Zr2S7", "space_group": "P4_2/mnm", "property": "relaxed structure and ground state", "method": {"name": "rVV10", "program": "VASP 6.6.1", "in_general": "The crystal is relaxed with density functional theory in VASP, a plane-wave PAW code, using rVV10, a nonlocal van der Waals functional, with spin. DFT starts from a learned potential's guess (PET-MAD or PET-OMat) where that lies near the starting structure, and from the starting structure too where the guess goes far. A few collinear magnetic orders are tried wherever a moment survives, and the relaxation keeps the starting symmetry unless such an order lowers it. All this is at 0 K, for perfectly ordered crystals, without zero-point energy, spin–orbit coupling or a Hubbard U. VASP gives the energies, forces and stresses, and our own optimiser moves the atoms and the cell, with the stress corrected for the finite cutoff."}, "values": {"volume_Å3_per_atom": 27.21, "density_g_per_cm3": 4.16, "formation_energy_eV_per_atom": -2.0, "band_gap_eV": 0.88, "least_direct_gap_eV": 1.0, "magnetic_order": "none"}, "structure": {"cell": {"a": 7.159, "c": 25.482}, "sites": [["Ba", "4f", 0.2466, 0.2466, 0], ["Ba", "8j", 0.2639, 0.2639, 0.1818], ["Zr", "8j", 0.251, 0.251, 0.4001], ["S", "4e", 0, 0, 0.1136], ["S", "4e", 0, 0, 0.4189], ["S", "4g", 0.2033, 0.7967, 0], ["S", "8h", 0, 0.5, 0.0955], ["S", "8j", 0.214, 0.214, 0.3014]], "relaxed_in": "rVV10", "starting_structure": "a measured one from the Crystallography Open Database", "before_relaxation": {"space_group": "P4_2/mnm", "cell": {"a": 7.057, "c": 25.371}, "sites": [["Ba", "4f", 0.2462, 0.2462, 0], ["Ba", "8j", 0.2605, 0.2605, 0.1815], ["Zr", "8j", 0.2503, 0.2503, 0.4002], ["S", "4e", 0, 0, 0.1089], ["S", "4e", 0, 0, 0.4159], ["S", "4g", 0.2141, 0.7859, 0], ["S", "8h", 0, 0.5, 0.0955], ["S", "8j", 0.2218, 0.2218, 0.302]]}}, "measured": ["Measured at 153 K: a = 7.057 Å and c = 25.371 Å (Hung et al., Acta Crystallographica C, 1997; COD 2006288). The relaxed volume is 3.4% larger. In the measured cell, the relaxed fractional coordinates put every atom within 0.12 Å of its measured place."], "notes_on_the_results": {"notes": ["Relaxed Ba₃Zr₂S₇: space group P4_2/mnm, 48 atoms in the primitive cell, 27.21 Å³ per atom, 4.16 g/cm³", "Neighbours: Ba1 has 12 S at 3.24 to 3.95 Å [distorted BaS₁₂ cuboctahedron]. Ba2 has 9 S (7 at 3.09 to 3.51 and 2 at 3.96 Å). Zr has 6 S (2 at 2.53, 2 at 2.54 and 2 at 2.59 Å) [ZrS₆ octahedron]. S1 and S3 have 2 Zr at 2.54 to 2.59 Å (159 to 164° apart) and 4 Ba (2 at 3.19 to 3.24 and 2 at 3.82 to 3.95 Å). S2 and S4 have 2 Zr at 2.53 to 2.59 Å (159 to 175° apart) and 4 Ba at 3.29 to 3.51 Å. S5 has 1 Zr at 2.54 Å and 5 Ba (1 at 3.09, 2 at 3.25 and 2 at 3.96 Å).", "Formation energy: −2.000 eV per atom, from bcc Ba (space group Im-3m), hcp Zr (space group P6_3/mmc) and orthorhombic S₈ (space group Fddd).", "Magnetism: no moments survive from a start with parallel spins.", "Band gap (rVV10): 0.88 eV, indirect, from M to Γ. The least direct gap is 1.00 eV, at Γ."]}, "run_times": {"this_calculation": ["The learned potential PET-MAD, first guess at the structure, which DFT may not use (48 atoms): 22 s on 4 vCPUs (AMD EPYC).", "VASP, rVV10 single point, 3 runs (48 atoms): from 8.2 min (18 k-points) to 17 min (64 k-points) on 32 vCPUs (AMD EPYC), summing to 34 min.", "The learned potential PET-OMat, finite-difference Hessian to precondition DFT's relaxation (48 atoms): 10 s on 4 vCPUs (AMD EPYC).", "VASP, rVV10 relaxation (48 atoms, 16 k-points, 4 steps): 36 min on 32 vCPUs (AMD EPYC).", "VASP, rVV10 single point with band energies (48 atoms, 18 k-points, bands at 30 k-points): 23 min on 32 vCPUs (AMD EPYC).", "Together these used 50 vCPU-hours."]}}